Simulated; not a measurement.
{"formula": "La3Te", "space_group": "Pnma", "property": "magnetic ground state among collinear orders", "method": {"name": "r²SCAN+rVV10", "program": "dft", "known_error": "On metals with no moment on V to Ni or in an f shell in our tests, it told rightly whether a magnet has a net moment or is an antiferromagnet in 4 of 7, gave moments to 7 of 18 that have no magnetic order, and made weak magnets' moments several times too large. Its competing phases and elements may have used any of our builds. Put on one zero, their energies agreed within 0.13 meV per atom in nine of ten, but about one magnetic run in fifty ended in another state."}, "notes": ["The moments are spins alone, and a site's is that within a sphere whose radius is about 0.4 of its atom's shortest bond.", "A label such as La2 counts that element's sites, in the structure's order.", "The values with spin–orbit coupling rest on a further run, with no atom moved and the spins started along c. All the others leave it out.", "The polarisation is averaged over about 0.1 eV.", "This is the lowest state found from eight collinear starts."], "caution": "Some of these results are doubtful; see the notes after them.", "values": {"magnetic_order": "ferromagnetic", "kind_of_order_is_decided_in_this_method": false, "net_moment_μB_per_formula_unit": 0.23, "magnetisation_T": 0.02, "site_moments_μB": {"La2": 0.04}, "spin_polarisation_at_fermi_level_percent": 9, "with_spin_orbit": {"net_spin_moment_μB_per_formula_unit": 0.11}, "without_it_on_the_same_k_points": {"net_spin_moment_μB_per_formula_unit": 0.11}}, "structure": {"cell": {"a": 7.997, "b": 10.331, "c": 6.5}, "sites": [["La", "4c", 0.033, 0.25, 0.1302], ["La", "8d", 0.2065, 0.0368, 0.6107], ["Te", "4c", 0.4029, 0.25, 0.8933]], "relaxed_in": "r²SCAN+rVV10", "starting_structure": "a calculated one from the Alexandria database"}, "ground_state": {"method": "r²SCAN+rVV10", "program": "dft", "energy_above_hull_meV_per_atom": 26}, "notes_on_the_results": {"notes": ["Its moments are too faint for the states to be ranked, so the kind of order isn't decided.", "The pairs that Te bridges at over 140° are La–Te–La at 6.22 to 6.50 Å (141 to 144°). DFT often gives a metal weak moments that the real one lacks, so this one's may not be real.", "Its states at the Fermi level have no value with spin–orbit coupling, since the ground state and the further runs with it and without it don't all have the same net moment, which may or may not be the coupling's doing."]}}